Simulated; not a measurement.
{"formula": "CuCoSe4", "space_group": "P2_1/c", "property": "band gap", "method": {"name": "HSE06, without phonons or spin–orbit coupling", "program": "dft", "known_error": "In our tests HSE06 left no gap in two magnets that are measured to have one of about 1 eV or more."}, "notes": ["The calculation keeps the crystal's symmetry, so it could miss a gap that needs orbitals or charges to order, or atoms to pair.", "The remaining notes are on the crystal's structure and ground state.", "Without a U, r²SCAN can turn an insulating sulfide or selenide with moments into a metal, as r²SCAN did GaV₄S₈ in our tests, though most such metals had no gap in HSE06 either.", "r²SCAN can give a metal moments that are too large, or that the real one lacks, and can choose the wrong order."], "structure": {"cell": {"a": 6.083, "b": 5.94, "c": 5.953, "beta": 91.32}, "sites": [["Cu", "2a", 0, 0, 0], ["Co", "2d", 0.5, 0, 0.5], ["Se", "4e", 0.1238, 0.1072, 0.3906], ["Se", "4e", 0.3983, 0.6257, 0.374]], "relaxed_in": "r²SCAN", "starting_structure": "a guess, made by putting other elements into another crystal's structure, and relaxing or resizing it with learned potentials"}, "values": {"band_gap_eV": 0.0, "sizes_of_the_largest_moments_within_atomic_spheres_μB": {"Co": 1.02, "Cu": 0.12, "Se": 0.12}}, "ground_state": {"method": "r²SCAN", "program": "dft", "energy_above_hull_meV_per_atom": 18, "band_gap_eV": 0.0, "magnetic_order": "ferromagnetic"}, "notes_on_the_results": {"notes": ["Neither spin has a gap at the Fermi level in HSE06."]}, "run_times": {"this_property": ["HSE06 single point with band energies, 2 runs (12 atoms, 90 k-points, bands at 12 k-points, spin-polarised): 2.4 to 2.8 min each on 16 vCPUs (AMD EPYC).", "PBEsol+U single point, 6 runs (12 atoms, 16 k-points, spin-polarised): 10 to 12 s each on 4 vCPUs (AMD EPYC), summing to 65 s.", "PBEsol+U search for the lowest filling of the orbitals (12 atoms, 16 k-points, spin-polarised, light settings): 57 s on 4 vCPUs (AMD EPYC).", "Together these used 91 vCPU-minutes."]}}